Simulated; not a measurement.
{"formula": "V5Cu", "space_group": "Cmmm", "property": "plasma frequency and Fermi velocity", "method": {"name": "r²SCAN", "program": "The DFT code and BoltzTraP2 26.3.1", "known_error": "In our tests on 28 metals, its plasma frequencies missed the measured ones by 13% in the median and were mostly too high, most of all in the magnets Fe and FeSn, at 1.7 and 2.6 times the measured."}, "notes": ["BoltzTraP2 interpolated the bands from 4232 irreducible k-points. The sums over the Fermi surface are at 300 K, without spin–orbit coupling. The plasma frequency is Drude's, unscreened. All electrons are taken to have one mean free path λ, which isn't calculated. Correlations that make electrons heavier are left out.", "These are the figures of the magnetic order that is given, and can change much with that order.", "The remaining notes are on the crystal's structure and ground state.", "r²SCAN can give a metal moments that are too large, or that the real one lacks, and can choose the wrong order."], "values": {"plasma_frequency_eV": 3.31, "rms_fermi_velocity_1e5_m_per_s": 2.49, "resistivity_times_mean_free_path_1e-16_ohm_m2": 12.0, "lowest_plasma_frequency_eV": 2.78, "highest_plasma_frequency_eV": 3.87, "resistivity_times_mean_free_path_along_best_axis_1e-16_ohm_m2": 8.89, "resistivity_times_mean_free_path_along_worst_axis_1e-16_ohm_m2": 16.8}, "structure": {"cell": {"a": 4.232, "b": 12.284, "c": 3.048}, "sites": [["V", "2a", 0, 0, 0], ["V", "4i", 0, 0.3283, 0], ["V", "4j", 0, 0.1635, 0.5], ["Cu", "2c", 0.5, 0, 0.5]], "relaxed_in": "r²SCAN", "starting_structure": "a calculated one from the Alexandria database"}, "ground_state": {"method": "r²SCAN", "program": "dft", "energy_above_hull_meV_per_atom": 42, "magnetic_order": "antiferromagnetic"}, "notes_on_the_results": {"notes": ["The plasma frequency is 3.87 eV along c, 3.19 along a and 2.78 along b, with a root mean square of 3.31. On their own k-mesh, these sums have 0.90 states per eV and atom at the Fermi level.", "The resistivity times λ is 8.89 × 10⁻¹⁶ Ω m² along c, 12.9 along a and 16.8 along b, with a harmonic mean of 12.0."]}, "run_times": {"this_property": ["r²SCAN single point with band energies, 19 runs (12 atoms, 512 k-points, spin-polarised): from 30 s (bands at 93 k-points) to 57 s (bands at 529 k-points) on 16 vCPUs (AMD EPYC), summing to 16 min.", "BoltzTraP2, band interpolation and Boltzmann transport, 4 runs (12 atoms, 22 bands): from 6 s (93 irreducible k-points) to 19 s (1,455 irreducible k-points) on 4 vCPUs (AMD EPYC), summing to 39 s.", "BoltzTraP2, band interpolation and Boltzmann transport (12 atoms, 22 bands, 4,232 irreducible k-points): 3.0 min on 32 vCPUs (AMD EPYC).", "Together these used 5.8 vCPU-hours."]}}